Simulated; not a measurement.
{"formula": "Mn2SiO4", "space_group": "Pnma", "property": "surface energy and band edges", "of": {"face": "(0 1 0)", "termination": "half a plane of Mn, with O at 0.26 Å beneath it as cut"}, "method": {"name": "r²SCAN+U (U = 1.7 eV on Mn) on a slab", "program": "dft"}, "notes": ["The cut leaves half of one plane on each side, and a face that ends in a whole plane can have very different values.", "The cut breaks 19.3 Mn–O (2.15 to 2.25 Å) bonds per nm², for the two new faces together.", "With a U, the d or f electrons at a face may have several states, and no other was sought.", "The slab is bare and stoichiometric. A learned potential (PET-OMat) chose its cut and starting positions, from which r²SCAN+U relaxed it.", "The remaining notes are on the crystal's structure and ground state.", "In our tests on oxides of divalent Mn or Ni, the gap in r²SCAN with a U was mostly too narrow, by up to 1.8 eV.", "r²SCAN+U can choose the wrong magnetic order, or give one to a crystal that really has none."], "caution": "Some of these results are doubtful; see the notes after them.", "values": {"surface_energy_J_per_m2": null, "ionisation_energy_eV": null, "electron_affinity_eV": null}, "structure": {"cell": {"a": 10.586, "b": 6.273, "c": 4.903}, "sites": [["Mn", "4a", 0, 0, 0], ["Mn", "4c", 0.219, 0.25, 0.486], ["Si", "4c", 0.4034, 0.25, 0.9269], ["O", "4c", 0.0467, 0.25, 0.7105], ["O", "4c", 0.4063, 0.25, 0.2575], ["O", "8d", 0.164, 0.5415, 0.2867]], "relaxed_in": "r²SCAN+U (U = 1.7 eV on Mn)", "starting_structure": "a measured one from the Crystallography Open Database", "slab": {"atoms": 56, "thickness_A": 12.5, "surface_cell": {"a": 4.9, "b": 10.59, "gamma": 90.0}}}, "ground_state": {"method": "r²SCAN+U", "program": "dft", "energy_above_hull_meV_per_atom": 0, "magnetic_order": "antiferromagnetic"}, "notes_on_the_results": {"notes": ["More than 3.5 Å below the face, neighbouring atoms move 0.5 Å against each other as the slab relaxes, so it may no longer be a piece of this crystal. So its figures are unreliable, and none is given as a value."], "on_the_method": {"known_error": "None applies, since it gives no value."}}, "run_times": {"this_property": ["The learned potential PET-OMat, first guess at the structure, which DFT may not use (28 atoms): 12 s on 4 vCPUs (AMD EPYC).", "The learned potential PET-OMat, screening and relaxations of candidate slabs, 4 runs: from 88 s (at most 96 atoms, 1 face) to 5.9 min (at most 96 atoms, 9 faces) on 16 vCPUs, summing to 16 min.", "r²SCAN+U relaxation in a fixed cell (28 atoms, 12 k-points, spin-polarised, cell with vacuum, 5 steps): 4 s on one H100 GPU.", "r²SCAN+U single point, 2 runs (28 atoms, spin-polarised): 72 s (60 k-points) and 89 s (20 k-points, cell with vacuum) on 4 vCPUs (Intel Xeon).", "r²SCAN+U relaxation in a fixed cell, 4 runs (spin-polarised, cell with vacuum): from 53 s (56 atoms, 12 k-points, 5 steps) to 3.2 min (84 atoms, 10 k-points, 7 steps) on 16 vCPUs (AMD EPYC), summing to 6.5 min.", "r²SCAN+U single point, 7 runs (spin-polarised): from 14 s (28 atoms, 40 k-points) to 2.4 min (84 atoms, 18 k-points, cell with vacuum) on 16 vCPUs (AMD EPYC), summing to 7.7 min.", "r²SCAN+U single point (28 atoms, 6 k-points, spin-polarised, cell with vacuum): 44 s on 4 vCPUs (AMD EPYC).", "r²SCAN+U single point with band energies, 3 runs (spin-polarised): from 9 s (28 atoms, 30 k-points, bands at 1 k-point) to 4.5 min (84 atoms, 18 k-points, bands at 22 k-points, cell with vacuum) on 16 vCPUs (AMD EPYC), summing to 6.2 min.", "HSE06 single point with band energies (28 atoms, 30 k-points, bands at 2 k-points, spin-polarised): 89 s on 16 vCPUs (Intel Xeon).", "HSE06 single point, 2 runs (spin-polarised, cell with vacuum): 55 s (28 atoms, 6 k-points) and 6.4 min (56 atoms, 8 k-points) on 16 vCPUs (AMD EPYC).", "Together these used 12 vCPU-hours and 4 s of an H100.", "These runs were for 3 cuts of its faces together."]}}